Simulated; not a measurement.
{"formula": "Sc2CoNiGa4", "space_group": "Amm2", "property": "relaxed structure and formation energy", "method": {"name": "r²SCAN", "program": "dft", "known_error": "On alloys and other crystals with few anions or none in our tests, it missed measured formation enthalpies by 0.05 eV per atom and volumes by 1.5% on average. Its competing phases and elements may have used one too. Put on one zero, their energies agreed within 0.13 meV per atom in nine of ten, but about one magnetic run in fifty ended in another state."}, "notes": ["A learned potential took the relaxation's first steps, and DFT finished it. No distortion of lower symmetry was looked for, except any that an order of spins or orbitals brings, so the crystal may be unstable against one.", "The hull is built from a list of measured and predicted phases of these elements, in the same method. Most of those were relaxed by a learned potential and then loosely by DFT, which in a few left the potential's cell as it was.", "In our tests the cohesive energies of 22 transition metals missed by 0.4 eV per atom on average, and a compound carries its elements' errors in proportion.", "The states at the Fermi level are averaged over about 0.1 eV.", "A label such as Sc1 counts that element's sites, in the structure's order.", "Our list of phases has no other structure of this formula, so none was compared.", "r²SCAN puts the magnetic metals Cr, Fe and Co too low in energy beside many of their compounds, so one that has been made can seem unstable, most of all where that element is among its competing phases. In our tests, the formation energies of CoSb, Co₂P, Zr₂Co, HfCo₂, FeGe, FeSi and Cr₃Si lay about 0.1 to 0.2 eV per atom above measured ones, but those of Pt's alloys with Cr or Fe (CrPt₃, FePt, FePt₃ and Fe₃Pt) lay about as far below."], "structure": {"cell": {"a": 6.471, "b": 3.992, "c": 9.467}, "sites": [["Sc", "2a", 0, 0, 0], ["Sc", "2b", 0.5, 0, 0.1456], ["Co", "2a", 0, 0, 0.2783], ["Ni", "2b", 0.5, 0, 0.8642], ["Ga", "4c", 0.1987, 0, 0.712], ["Ga", "4c", 0.3005, 0, 0.4308]], "relaxed_in": "r²SCAN", "before_relaxation": {"source": "a calculated one from the Open Quantum Materials Database", "space_group": "Amm2", "cell": {"a": 6.498, "b": 4.034, "c": 9.532}, "sites": [["Sc", "2a", 0, 0, 0], ["Sc", "2b", 0.5, 0, 0.1499], ["Co", "2a", 0, 0, 0.2796], ["Ni", "2b", 0.5, 0, 0.8678], ["Ga", "4c", 0.1992, 0, 0.7121], ["Ga", "4c", 0.2998, 0, 0.4348]]}}, "values": {"formation_energy_eV_per_atom": -0.594, "energy_above_hull_meV_per_atom": 11, "cohesive_energy_eV_per_atom": 4.19, "band_gap_eV": 0.0, "states_at_fermi_level_per_eV_per_atom": 0.59, "unenhanced_sommerfeld_coefficient_mJ_per_K2_per_mol_of_atoms": 1.39, "density_g_per_cm3": 6.61, "volume_Å3_per_atom": 15.28, "magnetic_order": "none", "dimensions_of_bonding": 3, "is_polar": true, "nearest_neighbours_Å": {"Co–Ga": 2.42, "Ni–Ga": 2.42, "Sc–Co": 2.63, "Sc–Ni": 2.66}, "neighbours": {"Sc1": "3 Co (1 at 2.63 and 2 at 2.90 Å), 10 Ga (4 at 2.86, 2 at 3.01 and 4 at 3.11 Å), 2 Ni at 3.48 Å and 2 Sc at 3.52 Å", "Sc2": "3 Ni (1 at 2.66 and 2 at 2.87 Å), 10 Ga (4 at 2.86, 2 at 2.99 and 4 at 3.13 Å), 2 Co at 3.47 Å and 2 Sc at 3.52 Å", "Co": "6 Ga (2 at 2.42 and 4 at 2.46 Å) and 3 Sc (1 at 2.63 and 2 at 2.90 Å)", "Ni": "6 Ga (2 at 2.42 and 4 at 2.46 Å) and 3 Sc (1 at 2.66 and 2 at 2.87 Å)", "Ga1": "1 Ni at 2.42 Å, 2 Co at 2.46 Å, 4 Ga (1 at 2.57, 1 at 2.74 and 2 at 2.95 Å) and 5 Sc (2 at 2.86, 1 at 3.01 and 2 at 3.11 Å)", "Ga2": "1 Co at 2.42 Å, 2 Ni at 2.46 Å, 4 Ga (1 at 2.58, 1 at 2.74 and 2 at 2.95 Å) and 5 Sc (2 at 2.86, 1 at 2.99 and 2 at 3.13 Å)"}, "shortest_distances_of_other_pairs_Å": {"Co–Ni": 3.89, "Co–Co": 3.99, "Ni–Ni": 3.99}, "lowest_mixture_of_other_formulas": [{"formula": "ScNiGa2", "space_group": "Cmcm", "share_of_atoms": 0.5, "formation_energy_eV_per_atom": -0.686, "structure_is_from": "the Materials Project"}, {"formula": "Sc3CoGa5", "space_group": "P-62m", "share_of_atoms": 0.346, "formation_energy_eV_per_atom": -0.651, "structure_is_by_analogy": true}, {"formula": "ScCo6Ga6", "space_group": "Immm", "share_of_atoms": 0.125, "formation_energy_eV_per_atom": -0.296, "structure_is_by_analogy": true}, {"formula": "Co", "share_of_atoms": 0.029}], "energy_above_that_mixture_meV_per_atom": 11}, "notes_on_the_results": {"notes": ["The formation energy is relative to hcp Sc (ferromagnetic in r²SCAN, unlike the real metal; the moments lower it by about 40 meV per atom), ferromagnetic fcc Co (lower in r²SCAN than its usual form), ferromagnetic fcc Ni and α-Ga.", "The relaxed crystal is itself among the listed phases, one from OQMD.", "No lower state came from starting with parallel or opposed spins. The first, coarse run had moments, which died in the relaxation."]}, "run_times": {"relaxation_and_ground_state": ["The learned potential PET-OMat, first guess at the structure, which DFT may not use (8 atoms): 11 s on 4 vCPUs (AMD EPYC).", "r²SCAN single point, 8 runs (8 atoms): from 13 s (300 k-points, light settings) to 34 s (800 k-points) on 4 vCPUs (AMD EPYC), summing to 3.1 min.", "r²SCAN single point, 4 runs (16 atoms, spin-polarised, light settings): from 33 s to 39 s (both of those: 150 k-points) on 16 vCPUs (AMD EPYC), summing to 2.4 min.", "r²SCAN relaxation, 3 runs (8 atoms): from 18 s (800 k-points, 5 steps) to 25 s (288 k-points, spin-polarised, 6 steps) on 16 vCPUs (AMD EPYC), summing to 65 s.", "r²SCAN single point with band energies (8 atoms, 400 k-points, bands at 330 k-points): 18 s on 16 vCPUs (AMD EPYC).", "Together these used 74 vCPU-minutes."]}}